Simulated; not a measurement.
{"formula": "Ba2ScO3Cl", "space_group": "P4/nmm", "property": "orbital make-up of the electronic states", "method": {"name": "r²SCAN, with Löwdin's projections of the states", "program": "our DFT code", "known_error": "In our tests on 61 crystals, our DFT code and VASP agreed within 0.05 eV on a centre and 1 point on a share nine times in ten, but another choice of orbitals often changes a share by 10 to 60% of itself, and typically moves a centre by 0.1 eV, or by 0.3 for an early metal's d and 0.7 for a metal's p."}, "notes": ["Our DFT code projects the states on free atoms' orbitals, made orthogonal by Löwdin's method, and our own script averages over energy, so counts and shares are approximate.", "A shell's centre is the mean energy of the middle 80% of its filled states, over all its element's atoms, and its marks are the means around their 10% and 90% points. Its count includes its share of the bonds, so a formally empty shell has one too.", "What a shell has below the lowest energy that is counted, as in the 2s bands of N, O and F, is left out, so its count can be short.", "Energies are from the valence-band top, and states are counted down to −12 eV, or −17 for Ba 5p. A shell may have gaps between its marks, so its centre is a mean and needn't be a level. Weight in a distant band can pull a mark far out, and the centre too.", "The shares of the highest filled and the lowest empty state are means over any states that are degenerate with them. Those within 0.3 eV can differ, since a flatter band nearby can outweigh that state.", "The rest of the states lies in shells that aren't named, such as most elements' outer s, or in no orbital, as between the atoms. Most metals' empty p shells aren't projected on, so their neighbours' counts and shares take in part of that weight.", "The empty d shell of Ba is projected on for the shares, and not for the counts.", "The d shells of Ba and Sc are wide enough to take in part of the neighbours' states, so their weight in the filled states can be too high.", "These states are calculated without spin–orbit coupling, which would split Ba 5p.", "The remaining notes are on the crystal's structure and ground state.", "The gap in r²SCAN is typically 20 to 30% too narrow, by our tests."], "structure": {"origin_choice": 2, "cell": {"a": 4.201, "c": 14.888}, "sites": [["Ba", "2c", 0.25, 0.25, 0.0962], ["Ba", "2c", 0.25, 0.25, 0.349], ["Sc", "2c", 0.25, 0.25, 0.7874], ["O", "2c", 0.25, 0.25, 0.9195], ["O", "4f", 0.75, 0.25, 0.2333], ["Cl", "2c", 0.25, 0.25, 0.577]], "relaxed_in": "r²SCAN", "starting_structure": "a calculated one from the Open Quantum Materials Database"}, "values": {"filled_shells": {"Ba 5p": {"electrons_per_atom": 6.0, "centre_eV": -10.8, "lower_mark_eV": -11.1, "upper_mark_eV": -10.1}, "Sc 3d": {"electrons_per_atom": 1.3, "centre_eV": -1.8, "lower_mark_eV": -3.6, "upper_mark_eV": -1.0}, "O 2p": {"electrons_per_atom": 5.2, "centre_eV": -1.3, "lower_mark_eV": -2.3, "upper_mark_eV": -0.5}, "Cl 3p": {"electrons_per_atom": 5.8, "centre_eV": -2.72, "lower_mark_eV": -3.4, "upper_mark_eV": -2.0}}, "shares_within_0.3_eV_of_the_valence_band_top_percent": {"O 2p": 93, "Ba 5d": 3, "Cl 3p": 1, "Sc 3d": 1, "the rest": 2}, "shares_within_0.3_eV_of_the_conduction_band_bottom_percent": {"Ba 5d": 89, "Sc 3d": 2, "O 2p": 2, "the rest": 7}, "shares_of_the_highest_filled_state_percent": {"O 2p": 95, "Ba 5d": 3, "the rest": 1}, "shares_of_the_lowest_empty_state_percent": {"Ba 5d": 91, "the rest": 8}}, "ground_state": {"method": "r²SCAN", "program": "our DFT code", "energy_above_hull_meV_per_atom": 0, "magnetic_order": "none"}, "notes_on_the_results": {"notes": ["The highest energy at which Ba 5p holds most of the states is −10.45 eV, and the next band begins 6.85 eV above that."]}, "run_times": {"this_property": ["Our DFT code, r²SCAN single point with density of states, 2 runs (14 atoms, 108 k-points, 676-point k-mesh for the density of states): 16 to 19 s each on 16 vCPUs (Intel Xeon).", "Of these, the runs added for the analysis of the shells (methods run: r²SCAN) used 4.3 vCPU-minutes.", "Of these, the runs added for the analysis of the band edges (methods run: r²SCAN) used 5.1 vCPU-minutes.", "A calculation may also rest on runs that weren't added for it."]}}